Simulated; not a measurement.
{"formula": "RbAg2NbCl8", "space_group": "P-1", "property": "band gap", "method": {"name": "HSE06, without phonons or spin–orbit coupling, but for the values that name the coupling", "program": "dft", "known_error": "In our tests on nine compounds of Cu with an early transition metal, HSE06 was usually too wide, by 0.3 eV on average, and in two such oxides of Ag it was within 0.25."}, "notes": ["Coordinates of k are in the reciprocal axes of the conventional cell."], "caution": "The crystal's structure or ground state is in some doubt; see the notes after the results.", "values": {"band_gap_eV": 1.04, "gap_type": "direct", "valence_top_at": "zone-boundary point k = (0.5, 0, 0.5)", "conduction_bottom_at": "zone-boundary point k = (0.5, 0, 0.5)", "least_direct_gap_eV": 1.04, "band_gap_with_spin_orbit_eV": 1.03}, "structure": {"cell": {"a": 6.192, "b": 6.732, "c": 8.345, "alpha": 72.11, "beta": 82.76, "gamma": 84.07}, "sites": [["Rb", "1a", 0, 0, 0], ["Ag", "2i", 0.489, 0.4939, 0.8048], ["Nb", "1g", 0, 0.5, 0.5], ["Cl", "2i", 0.0448, 0.5149, 0.7775], ["Cl", "2i", 0.1637, 0.8197, 0.3833], ["Cl", "2i", 0.3426, 0.3079, 0.4932], ["Cl", "2i", 0.5053, 0.7999, 0.9263]], "relaxed_in": "r²SCAN+rVV10", "starting_structure": "a calculated one from the Alexandria database"}, "ground_state": {"method": "r²SCAN+rVV10", "program": "dft", "energy_above_hull_meV_per_atom": 90, "band_gap_eV": 0.4, "magnetic_order": "none"}, "notes_on_the_results": {"notes": ["The gap with spin–orbit coupling is HSE06's, less the 0.01 eV that the coupling takes from the gap in r²SCAN on this structure.", "The remaining notes are on the crystal's structure and ground state.", "The crystal's relaxation moved far from the starting structure."]}, "run_times": {"this_property": ["HSE06 single point with band energies (12 atoms, 48 k-points, bands at 4 k-points): 25 s on 32 vCPUs (Intel Xeon).", "r²SCAN single point (12 atoms, 36 k-points): 14 s on 4 vCPUs (Intel Xeon).", "r²SCAN single point (12 atoms, 120 k-points): 11 s on 16 vCPUs (Intel Xeon).", "r²SCAN single point with band energies, 3 runs (12 atoms, 75 k-points): from 19 s (bands at 230 k-points) to 22 s (bands at 24 k-points) on 16 vCPUs (Intel Xeon), summing to 61 s.", "r²SCAN+SOC single point with band energies (12 atoms, 48 k-points, with a search for the band edges over many further k-points): 26 s on 16 vCPUs (Intel Xeon).", "Together these used 40 vCPU-minutes.", "Of these, the runs added for a study of the band edges with spin–orbit coupling (methods run: r²SCAN, r²SCAN+SOC) used 27 vCPU-minutes.", "A calculation may also rest on runs that weren't added for it."]}}